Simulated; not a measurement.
{"formula": "ZnS", "space_group": "P3m1", "property": "band gap", "method": {"name": "HSE06, without phonons or spin–orbit coupling, but for the values that name the coupling", "program": "dft", "known_error": "In our tests on 150 semiconductors to which it gave 1 to 4 eV, HSE06 missed the measured gap by 0.3 eV on average, and was up to about 1 eV too narrow in ionic ones."}, "values": {"band_gap_eV": 3.39, "gap_type": "direct", "valence_top_at": "Γ", "conduction_bottom_at": "Γ", "least_direct_gap_eV": 3.39, "band_gap_with_spin_orbit_eV": 3.38}, "measured": ["Measured on ZnS (cubic, F-43m): band gap 3.8 eV (single crystal).", "Measured on ZnS (zinc blende, F-43m): band gap 3.68 eV (direct, bulk).", "Measured on ZnS (phase not stated): band gap 3.6 eV (300 K).", "Measured on ZnS (cubic, F-43m): band gap 3.67 eV (298 K).", "Measured on ZnS (phase not stated): band gap 3.67 eV (bulk).", "Measured on ZnS (sphalerite, F-43m): band gap 3.8 eV (p-type)."], "structure": {"cell": {"a": 3.81, "c": 62.288}, "sites": [["Zn", "1a", 0, 0, 0], ["Zn", "1a", 0, 0, 0.1001], ["Zn", "1a", 0, 0, 0.2001], ["Zn", "1a", 0, 0, 0.3501], ["Zn", "1a", 0, 0, 0.5001], ["Zn", "1a", 0, 0, 0.6501], ["Zn", "1a", 0, 0, 0.8], ["Zn", "1b", "1/3", "2/3", 0.1501], ["Zn", "1b", "1/3", "2/3", 0.3], ["Zn", "1b", "1/3", "2/3", 0.4001], ["Zn", "1b", "1/3", "2/3", 0.6], ["Zn", "1b", "1/3", "2/3", 0.7001], ["Zn", "1b", "1/3", "2/3", 0.85], ["Zn", "1b", "1/3", "2/3", 0.9501], ["Zn", "1c", "2/3", "1/3", 0.05], ["Zn", "1c", "2/3", "1/3", 0.2501], ["Zn", "1c", "2/3", "1/3", 0.45], ["Zn", "1c", "2/3", "1/3", 0.5501], ["Zn", "1c", "2/3", "1/3", 0.7501], ["Zn", "1c", "2/3", "1/3", 0.9], ["S", "1a", 0, 0, 0.0626], ["S", "1a", 0, 0, 0.1627], ["S", "1a", 0, 0, 0.3125], ["S", "1a", 0, 0, 0.4625], ["S", "1a", 0, 0, 0.6126], ["S", "1a", 0, 0, 0.7626], ["S", "1a", 0, 0, 0.9625], ["S", "1b", "1/3", "2/3", 0.1126], ["S", "1b", "1/3", "2/3", 0.2626], ["S", "1b", "1/3", "2/3", 0.3626], ["S", "1b", "1/3", "2/3", 0.5626], ["S", "1b", "1/3", "2/3", 0.6627], ["S", "1b", "1/3", "2/3", 0.8125], ["S", "1b", "1/3", "2/3", 0.9126], ["S", "1c", "2/3", "1/3", 0.0125], ["S", "1c", "2/3", "1/3", 0.2126], ["S", "1c", "2/3", "1/3", 0.4126], ["S", "1c", "2/3", "1/3", 0.5126], ["S", "1c", "2/3", "1/3", 0.7126], ["S", "1c", "2/3", "1/3", 0.8625]], "relaxed_in": "r²SCAN", "starting_structure": "a measured one from the Crystallography Open Database"}, "ground_state": {"method": "r²SCAN", "program": "dft", "energy_above_hull_meV_per_atom": 0, "band_gap_eV": 2.72, "magnetic_order": "none"}, "notes_on_the_results": {"notes": ["The gap with spin–orbit coupling is HSE06's, less the 0.01 eV that the coupling takes from the gap in r²SCAN on this structure."]}, "run_times": {"this_property": ["HSE06 single point with band energies (40 atoms, 36 k-points, bands at 1 k-point): 2.0 min on 32 vCPUs (AMD EPYC).", "r²SCAN+SOC single point with band energies (40 atoms, 36 k-points, with a search for the band edges over many further k-points): 5.9 min on 16 vCPUs (Intel Xeon).", "Together these used 2.6 vCPU-hours.", "Of these, the runs added for a study of the band edges with spin–orbit coupling (methods run: r²SCAN+SOC) used 95 vCPU-minutes.", "A calculation may also rest on runs that weren't added for it."]}}